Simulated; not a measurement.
{"formula": "GaAlTeO6", "space_group": "P4_2nm", "property": "band gap", "method": {"name": "HSE06, without phonons or spin–orbit coupling, but for the values that name the coupling", "program": "dft", "known_error": "In our tests on 31 oxides and halides of Zn, Cd, Ga, In, Ge, Sn or Sb, HSE06's gap was nearly always narrower than the measured one, by 0.55 eV on average."}, "notes": ["The change that spin–orbit coupling makes to the gap is from HSE06 made self-consistent with it."], "structure": {"cell": {"a": 4.506, "c": 8.854}, "sites": [["Ga", "2a", 0, 0, 0], ["Al", "2a", 0, 0, 0.3303], ["Te", "2a", 0, 0, 0.6654], ["O", "4c", 0.1907, 0.1907, 0.4973], ["O", "4c", 0.1965, 0.1965, 0.1697], ["O", "4c", 0.1988, 0.1988, 0.8283]], "relaxed_in": "r²SCAN", "starting_structure": "a calculated one from the Alexandria database"}, "values": {"band_gap_eV": 3.69, "gap_type": "direct", "valence_top_at": "Γ", "conduction_bottom_at": "Γ", "least_direct_gap_eV": 3.69, "band_gap_with_spin_orbit_eV": 3.7, "least_direct_gap_with_spin_orbit_eV": 3.7}, "ground_state": {"method": "r²SCAN", "program": "dft", "energy_above_hull_meV_per_atom": 3, "band_gap_eV": 2.53, "band_gap_with_spin_orbit_eV": 2.54, "magnetic_order": "none"}, "run_times": {"this_property": ["HSE06 single point with band energies (18 atoms, 75 k-points, bands at 1 k-point): 23 s on 16 vCPUs (AMD EPYC).", "HSE06 single point (18 atoms, 18 k-points): 10 s on 16 vCPUs (AMD EPYC).", "HSE06+SOC single point (18 atoms, 18 k-points): 45 s on 16 vCPUs (AMD EPYC).", "Together these used 21 vCPU-minutes."]}}